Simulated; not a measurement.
{"formula": "Rb3Sc(OH)6", "space_group": "R-3c", "property": "orbital make-up of the electronic states", "method": {"name": "r²SCAN, with Löwdin's projections of the states", "program": "our DFT code", "known_error": "In our tests on 61 crystals, our DFT code and VASP agreed within 0.05 eV on a centre and 1 point on a share nine times in ten, but another choice of orbitals often changes a share by 10 to 60% of itself, and typically moves a centre by 0.1 eV, or by 0.3 for an early metal's d and 0.7 for a metal's p."}, "notes": ["Our DFT code projects the states on free atoms' orbitals, made orthogonal by Löwdin's method, and our own script averages over energy, so counts and shares are approximate.", "A shell's centre is the mean energy of the middle 80% of its filled states, over all its element's atoms, and its marks are the means around their 10% and 90% points. Its count includes its share of the bonds, so a formally empty shell has one too.", "What a shell has below the lowest energy that is counted, as in the 2s bands of N, O and F, is left out, so its count can be short.", "Energies are from the valence-band top, and states are counted down to −12 eV, or −17 for Rb 4p. A shell may have gaps between its marks, so its centre is a mean and needn't be a level. Weight in a distant band can pull a mark far out, and the centre too.", "The shares of the highest filled and the lowest empty state are means over any states that are degenerate with them. Those within 0.3 eV can differ, since a flatter band nearby can outweigh that state.", "The d shell of Sc is wide enough to take in part of the neighbours' states, so its weight in the filled states can be too high.", "These states are calculated without spin–orbit coupling, which would split Rb 4p.", "The remaining notes are on the crystal's structure and ground state.", "The gap in r²SCAN is typically 20 to 30% too narrow, by our tests."], "caution": "Some of these results are doubtful; see the notes after them.", "structure": {"cell": {"a": 11.376, "c": 11.408}, "sites": [["Rb", "18e", 0.3792, 0, 0.25], ["Sc", "6b", 0, 0, 0], ["O", "36f", 0.0162, 0.1603, 0.3913], ["H", "36f", 0.0563, 0.158, 0.3177]], "relaxed_in": "r²SCAN", "starting_structure": "a calculated one from the Materials Project"}, "values": {"filled_shells": {"Rb 4p": {"electrons_per_atom": 6.0, "centre_eV": -8.65, "lower_mark_eV": -8.9, "upper_mark_eV": -8.4}, "Sc 3d": {"electrons_per_atom": 1.2, "centre_eV": -1.97, "lower_mark_eV": -4.8, "upper_mark_eV": -0.6}, "O 2p": {"electrons_per_atom": 5.1, "centre_eV": -1.61, "lower_mark_eV": -4.6, "upper_mark_eV": -0.2}, "H 1s": {"electrons_per_atom": 0.3, "centre_eV": -4.47, "lower_mark_eV": -5.1, "upper_mark_eV": -3.9}}, "shares_within_0.3_eV_of_the_valence_band_top_percent": {"O 2p": 96, "Sc 3d": 1, "the rest": 3}, "shares_within_0.3_eV_of_the_conduction_band_bottom_percent": {"H 1s": 16, "O 2p": 8, "Sc 3d": 1, "the rest": 76}, "shares_of_the_highest_filled_state_percent": {"O 2p": 98, "the rest": 2}, "shares_of_the_lowest_empty_state_percent": {"H 1s": 14, "O 2p": 6, "the rest": 80}}, "ground_state": {"method": "r²SCAN", "program": "our DFT code", "energy_above_hull_meV_per_atom": 10, "magnetic_order": "none"}, "notes_on_the_results": {"notes": ["The highest energy at which Rb 4p holds most of the states is −8.32 eV, and the next band begins 3.00 eV above that.", "The rest of the states lies in shells that aren't named, such as most elements' outer s, or in no orbital, as between the atoms. At the conduction-band bottom it is so large that the named shells are a poor description. Most metals' empty p shells aren't projected on, so their neighbours' counts and shares take in part of that weight."]}, "run_times": {"this_property": ["Our DFT code, r²SCAN single point with density of states (32 atoms, 4×4×4 k-mesh, 8×8×8 k-mesh for the density of states): 27 s on 16 vCPUs (AMD EPYC)."]}}